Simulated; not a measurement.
{"formula": "CaY2O4", "space_group": "Pnma", "property": "refractive index and optical absorption", "method": {"name": "r²SCAN by independent particles, moved to HSE06's gap, without excitons, local fields, phonons or spin–orbit coupling", "program": "dft", "known_error": "In our tests on 54 crystals with direct gaps over 1.2 eV, it missed the refractive index measured below the gap by 3% on average, while Abbe numbers were about a quarter too high, and absorption near the edge was often only half the measured."}, "notes": ["The remaining notes are on the crystal's structure and ground state.", "The gap in r²SCAN is typically 20 to 30% too narrow, by our tests."], "values": {"refractive_index_at_long_wavelengths": 1.92, "electronic_permittivity": 3.68, "refractive_index_at_589_nm": 1.95, "refractive_index_at_589_nm_by_polarisation": {"along a": 1.93, "along b": 1.97, "along c": 1.94}, "birefringence_at_long_wavelengths": 0.032, "birefringence_at_589_nm": 0.034, "abbe_number": 44, "onset_of_direct_absorption_at_1_per_μm_eV": 5.89, "onset_above_band_gap_eV": 0.58, "onset_of_direct_absorption_at_10_per_μm_eV": 6.27, "direct_absorption_at_589_nm_per_μm": 0, "efficiency_of_an_ideal_solar_cell_0.5_μm_thick_by_direct_absorption_percent": 0.0}, "structure": {"cell": {"a": 9.773, "b": 3.37, "c": 11.717}, "sites": [["Ca", "4c", 0.2466, 0.25, 0.1467], ["Y", "4c", 0.0862, 0.25, 0.3885], ["Y", "4c", 0.0718, 0.25, 0.8862], ["O", "4c", 0.0739, 0.25, 0.5831], ["O", "4c", 0.281, 0.25, 0.8128], ["O", "4c", 0.3623, 0.25, 0.5166], ["O", "4c", 0.5055, 0.25, 0.2888]], "relaxed_in": "r²SCAN", "starting_structure": "a calculated one from the Materials Project"}, "ground_state": {"method": "r²SCAN", "program": "dft", "energy_above_hull_meV_per_atom": 60, "magnetic_order": "none"}, "notes_on_the_results": {"notes": ["Every transition is moved up by 1.06 eV, which makes the least direct gap 5.31 eV, as in HSE06. That is also its band gap.", "The transition across r²SCAN's least direct gap, at Γ, is forbidden or nearly so: its Kane energy 2|p|²/m is under 0.01 eV. The first transition at that point whose mean Kane energy is 1 eV or more lies 0.82 eV higher.", "Direct absorption that is under 1 per μm, but can still matter in a thick piece, begins at the least direct gap of 5.31 eV.", "Some polarisation reaches 1 per μm at 5.77 eV, and at 5.98 eV all of them do, a spread of 0.20 eV. By axis, it is first reached at 5.88 eV along a, 5.98 eV along b and 5.77 eV along c.", "Up to 12 eV, the mean ε₂, smoothed, has a peak of 5.6 at 10.0 eV.", "The onsets share the error of HSE06's gap. In our tests on crystals other than halides to which it gave 4 to 6 eV, HSE06 missed 14 measured band gaps by 0.4 eV on average, nearly always too narrow, and 28 edges of absorption by as much, either way."]}, "run_times": {"this_property": ["HSE06 single point with band energies (28 atoms, 12 k-points, bands at 4 k-points): 23 s on 16 vCPUs (AMD EPYC).", "r²SCAN single point with independent-particle optics, 2 runs (28 atoms, 60 k-points): 43 s (1 k-point for the optics, 108 empty bands) and 13 min (143 empty bands) on 4 vCPUs (AMD EPYC).", "Together these used 63 vCPU-minutes."]}}